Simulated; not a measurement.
{"formula": "NpNb2O8", "space_group": "C2/m", "property": "band gap", "method": {"name": "HSE06, without phonons or spin–orbit coupling", "program": "dft", "known_error": "We have no test on such magnets, and in our tests on four magnetic dioxides of actinides HSE06 missed the measured gap by 0.3 eV on average."}, "notes": ["Whether the gap is direct is judged in the zone of the magnetic cell, which is twice as large as the crystal's primitive cell and folds its bands.", "Spin–orbit coupling, which is left out, splits a partly filled f shell, and may change this gap markedly.", "The remaining notes are on the crystal's structure and ground state.", "A partly filled 5f shell has several states in r²SCAN, and a calculation can end in one that is up to 0.1 eV per atom above the lowest, with another gap and another ranking of the magnetic orders.", "The ground state's moments on neptunium are the spins alone, without the orbital moments that spin–orbit coupling brings. The real moments on neptunium, and their order, may be quite different, or they may vanish.", "r²SCAN puts the filled 5f levels of neptunium too high and the empty ones too low, so the real gap may be much wider than r²SCAN's, as it was by 1.5 to 2 eV in our tests of three dioxides.", "r²SCAN can choose the wrong magnetic order, or give one to a crystal that really has none."], "values": {"band_gap_eV": 3.64, "gap_type": "indirect, but nearly direct", "least_direct_gap_eV": 3.66, "band_gap_with_spin_orbit_eV": null, "sizes_of_the_largest_moments_within_atomic_spheres_μB": {"Np": 0.83}}, "structure": {"cell": {"a": 8.878, "b": 6.058, "c": 5.126, "beta": 101.91}, "sites": [["Np", "2a", 0, 0, 0], ["Nb", "4i", 0.3282, 0, 0.5225], ["O", "4i", 0.1352, 0, 0.7842], ["O", "4i", 0.4414, 0, 0.2602], ["O", "8j", 0.1606, 0.2076, 0.2983]], "relaxed_in": "r²SCAN", "starting_structure": "a calculated one from the Alexandria database"}, "ground_state": {"method": "r²SCAN", "program": "dft", "energy_above_hull_meV_per_atom": 17, "band_gap_eV": 1.38, "band_gap_with_spin_orbit_eV": 1.09, "magnetic_order": "antiferromagnetic"}, "notes_on_the_results": {"notes": ["HSE06 with spin–orbit coupling isn't set up here for magnets. The change that the coupling makes in r²SCAN would leave a gap of 3.35 eV, but what it does to this partly filled shell there needn't hold in HSE06."]}, "run_times": {"this_property": ["HSE06 single point with band energies, 2 runs (22 atoms, 30 k-points, bands at 6 k-points, spin-polarised): 7.3 to 11 min each on 16 vCPUs (Intel Xeon).", "PBEsol+U single point, 2 runs (22 atoms, 15 k-points, spin-polarised): 19 to 29 s each on 4 vCPUs (Intel Xeon).", "PBEsol+U search for the lowest filling of the orbitals (22 atoms, 15 k-points, spin-polarised, light settings): 1.8 min on 4 vCPUs (Intel Xeon).", "Together these used 5.0 vCPU-hours."]}}